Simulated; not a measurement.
{"formula": "AuGaSe2", "space_group": "P4_2/m", "property": "lattice thermal conductivity", "of": {"temperature_K": 300}, "method": {"name": "the phonons' Boltzmann equation with three-phonon, four-phonon and isotope scattering, and wave-like tunnelling between branches, on forces from r²SCAN+rVV10", "program": "The DFT code, phono3py 4.13 and FourPhonon 1.3, with our own scripts for the force constants", "known_error": "In our test of r²SCAN near 300 K on 44 crystals that are bonded in three dimensions, it lay typically 13% above single crystals' measured values and 50% above polycrystals', and one in ten was off by a factor of 2."}, "notes": ["The crystal is taken as perfectly ordered, and any mixing of its elements on one kind of site, as in a solid solution, would usually lower the conductivity, and greatly if their masses differ widely.", "The conductivity is a mean over directions, for the perfect lattice as it is at 0 K, whether or not that survives to this temperature.", "The force constants were fitted to the forces in 140 randomly displaced supercells, with Born charges found by perturbation theory with r²SCAN.", "The strongest bonds set the cubic forces' share, which says little of a loosely held atom.", "The carriers' medians are weighted by the heat that each mode carries, and that of the free path needn't be the product of the other two. These medians follow whichever modes still carry the heat, so more scattering can raise them.", "The carriers' speed along a direction is only its part that way, and the figures that name no direction are of the mean.", "Branches are counted from the lowest at each wavevector.", "The phonons' mesh has 1,331 wavevectors, and a listed mode's share of the heat is that of all its equivalent wavevectors together. The modes nearest Γ also stand for the longer waves that the mesh misses, so their shares, and those of the lowest frequencies, depend on the mesh.", "Tunnelling between branches is in the conductivity, and is left out of the shares of the heat and of the medians.", "Wavevectors q are in the reciprocal axes of the conventional cell.", "The values leave out spin–orbit coupling.", "The remaining notes are on the crystal's structure and ground state.", "The gap in r²SCAN+rVV10 is typically 20 to 30% too narrow, by our tests."], "caution": "The crystal's structure or ground state is in some doubt; see the notes after the results.", "structure": {"cell": {"a": 5.976, "c": 6.378}, "sites": [["Au", "2c", 0, 0.5, 0], ["Ga", "2e", 0, 0, 0.25], ["Se", "4j", 0.252, 0.1824, 0]], "relaxed_in": "r²SCAN+rVV10", "starting_structure": "a calculated one from the Open Quantum Materials Database"}, "values": {"conductivity_W_per_m_K": 2.5, "conductivity_by_axis_W_per_m_K": {"a": 1.6, "b": 1.6, "c": 4.1}, "isotopically_pure_conductivity_W_per_m_K": 2.5, "conductivity_in_100_nm_grains_W_per_m_K": 1.8, "conductivity_by_axis_within_one_100_nm_grain_W_per_m_K": {"a": 1.3, "b": 1.3, "c": 2.9}, "frequency_below_which_heat_is_carried_in_100_nm_grains_cm-1": {"50%": 40, "90%": 125}, "percent_of_heat_by_the_lowest_three_branches_in_100_nm_grains": 49, "lattice_thermal_diffusivity_mm2_per_s": 1.8, "isochoric_heat_capacity_MJ_per_m3_K": 1.38, "heat_carriers": {"median_free_path_nm": 17, "median_speed_km_per_s": 1.3, "median_lifetime_ps": 18, "percent_of_heat_capacity_that_carries_half_the_heat": 4.0}, "heat_carriers_along_the_best_direction": {"median_speed_km_per_s": 1.7, "median_lifetime_ps": 19, "percent_of_heat_capacity_that_carries_half_the_heat": 1.8}, "heat_carriers_along_the_worst_direction": {"median_speed_km_per_s": 0.73, "median_lifetime_ps": 17, "percent_of_heat_capacity_that_carries_half_the_heat": 2.5}, "frequency_below_which_heat_is_carried_cm-1": {"50%": 30, "90%": 115}, "percent_of_heat_by_frequency_cm-1": {"0 to 20": 30, "20 to 40": 32, "40 to 60": 11, "60 to 80": 9, "80 to 100": 5, "100 to 120": 5, "120 to 140": 4, "over 140": 5}, "percent_of_heat_by_branch": {"1": 15, "2": 19, "3": 25, "4": 4, "5": 3, "6": 3, "7 to 24": 30}, "modes_that_carry_the_most_heat": [{"branch": 3, "at": "q = (1/11, 0, 1/11)", "equivalent_wavevectors": 8, "frequency_cm-1": 16, "speed_km_per_s": 2.7, "lifetime_ps": 86, "percent_of_heat": 4.5}, {"branch": 3, "at": "q = (0, 0, 1/11)", "equivalent_wavevectors": 2, "frequency_cm-1": 15, "speed_km_per_s": 3.0, "lifetime_ps": 170, "percent_of_heat": 3.0}, {"branch": 3, "at": "q = (1/11, 1/11, 1/11)", "equivalent_wavevectors": 8, "frequency_cm-1": 18, "speed_km_per_s": 2.4, "lifetime_ps": 49, "percent_of_heat": 1.7}, {"branch": 3, "at": "q = (1/11, 0, 2/11)", "equivalent_wavevectors": 8, "frequency_cm-1": 29, "speed_km_per_s": 2.6, "lifetime_ps": 46, "percent_of_heat": 1.7}, {"branch": 1, "at": "q = (1/11, 0, 0)", "equivalent_wavevectors": 4, "frequency_cm-1": 5, "speed_km_per_s": 0.97, "lifetime_ps": 380, "percent_of_heat": 1.5}, {"branch": 3, "at": "q = (1/11, 1/11, 2/11)", "equivalent_wavevectors": 8, "frequency_cm-1": 29, "speed_km_per_s": 2.5, "lifetime_ps": 36, "percent_of_heat": 1.2}, {"branch": 2, "at": "q = (1/11, 0, 1/11)", "equivalent_wavevectors": 8, "frequency_cm-1": 9, "speed_km_per_s": 1.4, "lifetime_ps": 58, "percent_of_heat": 0.8}, {"branch": 3, "at": "q = (2/11, 0, 2/11)", "equivalent_wavevectors": 8, "frequency_cm-1": 30, "speed_km_per_s": 2.3, "lifetime_ps": 28, "percent_of_heat": 0.8}], "heat_capacity_weighted_anharmonic_linewidth_percent_of_frequency": 1.5, "cubic_forces_at_classical_thermal_displacements_percent_of_harmonic": 21, "four_phonon_percent_of_heat_carrying_phonons_scattering": 12, "tunnelling_percent_of_conductivity": 3}, "ground_state": {"method": "r²SCAN+rVV10", "program": "dft", "energy_above_hull_meV_per_atom": 81, "magnetic_order": "none"}, "notes_on_the_results": {"notes": ["The conductivity would be 15% higher without four-phonon scattering, and 1% higher in the relaxation-time approximation.", "Our own correction for the longest sound waves, which phono3py's mesh samples poorly, gives 6% of the conductivity.", "The grains' walls are taken to scatter every phonon. The conductivity in grains includes 0.07 W/(m K) of tunnelling, which was calculated again with the walls' scattering added to the modes' widths. The values by axis within one grain include tunnelling.", "By the fitted force constants, the lowest optical mode at Γ is 43 cm⁻¹, moving the atoms mostly perpendicular to c, with 78% of its kinetic energy on Au and 19% on Se; and the lowest mode of the waves that double the cell, at M, is 16 cm⁻¹, moving the atoms mostly perpendicular to c, with 61% of its kinetic energy on Au and 39% on Se. Under 40 cm⁻¹ the fit can be off by tens of cm⁻¹, and can hide a weak instability. A mode can be low because its atoms are heavy, so these shares needn't show which atom is held most loosely.", "A separate calculation of its harmonic spectrum, by frozen waves, found no imaginary mode at its own wavevectors.", "The remaining notes are on the crystal's structure and ground state.", "Learned potentials relaxed some other structures of this formula and put them higher, and DFT didn't calculate them, so one may still be lower."]}, "run_times": {"this_property": ["Drawing of randomly displaced supercells: 1 s on 4 vCPUs (AMD EPYC).", "r²SCAN+rVV10 single point, 114 runs: from 8 s (24 atoms, 12 k-points) to 28 s (40 atoms, 18 k-points) on 16 vCPUs (AMD EPYC), summing to 25 min.", "r²SCAN+rVV10 single point, 30 runs: from 20 s (24 atoms, 2×2×2 k-mesh) to 31 s (32 atoms, 6 k-points) on 4 vCPUs (AMD EPYC), summing to 13 min.", "r²SCAN DFPT permittivity and Born charges with their ground state (8 atoms, 96 k-points, further k-points of its own for the field's response): 18 s on 16 vCPUs (AMD EPYC).", "phono3py and FourPhonon, phonon Boltzmann transport with three-phonon scattering and randomly sampled four-phonon processes, after a fit of force constants to given forces (8 atoms, 1,331 three-phonon q-points): 2.3 min on 16 vCPUs (AMD EPYC).", "Together these used 8.1 vCPU-hours."]}}